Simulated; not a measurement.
{"title": "A matched pair for the selective deposition of Ru: Ru(tmm)(CO)₃, with aniline as the inhibitor, on Ru(0001) and on ZrO₂", "precursor": "Ru(tmm)(CO)₃ [tricarbonyl(trimethylenemethane)ruthenium]", "inhibitor": "aniline", "co-reactant": "H₂ [hydrogen]", "series": ["Selective deposition: Ru(tmm)(CO)₃ [tricarbonyl(trimethylenemethane)ruthenium], after each inhibitor, on two surfaces. The first is bare Ru(0001), and the second is hydroxylated monoclinic ZrO₂(-111), with 4.5 bridging OH per nm²", "Selective deposition: Ru(tmm)(CO)₃ [tricarbonyl(trimethylenemethane)ruthenium], after aniline, on two surfaces. The first is bare Ru(0001), and the second is each member in turn"], "method": "Plane-wave PAW DFT, on periodic slabs. Learned potentials quenched any glass and proposed the poses and paths, and r²SCAN+rVV10 refined the lowest, so it gives the structures, bond lengths and charges. The other functionals' energies are single points on those structures, with hybrids only where the slab has a gap. A lower pose or path may exist, and only a few sorts of first reaction were searched. On a layer those were up to three sorts at what is left of the surface, and one attack on the inhibitor.", "known_errors": "Such calculations failed our test of whether they predict a measured selectivity. A kinetic rule, which we fixed beforehand, turned their energies into a call of growth on one surface, on the other, or with no selectivity. It was right for 22 of 50 published cases (44%), where always saying “no selectivity” is right for 25. Of the 25 selective cases it got 6 and had 3 backwards, and it called 9 of the other 25 selective. Where all the functionals agreed it was right for 19 of 38. On 24 further cases it got 11, as does that same guess. This tests the slabs, the energies and that rule together, and says nothing of any one energy's accuracy. The simpler comparisons of rates that are given here weren't tested themselves, and neither they nor the methods' agreement should be read as a forecast of whether or where a film grows. Each surface is one small, ideal patch, which is taken to stay as it is. A rate is that of the most reactive site that was found, however scarce, so a face with few such sites can seem as reactive as one with many. Steps, grain boundaries, dirt, later reactions, the precursor's decomposition in the gas and the growth of nuclei are left out, so a ratio of first steps' rates isn't a film's selectivity. This method's transition states missed our check against measurements: r²SCAN+rVV10 put 18 of 19, mostly of small molecules on silicon and metals, lower against the gas than experiments do, and was off by 0.38 eV on average (76% of their mean size, or 3.7 decades in a rate at 250 °C), and rev-vdW-DF2 by 0.30 eV (59%). A second check judged r²SCAN+rVV10's mean errors by pass marks that we fixed beforehand. Its measurements are mostly of small molecules, and its desorptions mostly of weakly bound ones, near 200 K. The 55 free-energy barriers to desorption from metals were 22% off, mostly too high, which passes, but is no better than guessing one value for all (rev-vdW-DF2 was 30% off, mostly too low, and misses). Without Au and Ag r²SCAN+rVV10's error is 32%, which would miss. The 31 on bare oxides and graphite were 18% off, which passes (rev-vdW-DF2 was 29% off, and misses). The 20 prefactors of desorption were 1.5 decades off, mostly too high, which only just passes, but is no better than guessing one value for all. The 16 free-energy barriers to a first reaction on metals were 26% off, mostly too low, which misses (rev-vdW-DF2 was 26% off, mostly too low, and misses). The 14 free-energy barriers to a layer's decomposition on metals were 51% off, mostly too high, which misses, and is no better than guessing one value for all (rev-vdW-DF2 was 50% off, and misses). The worst was four times too high, in a perfect layer that left its fragments no free site, and 3 more layers gave no value. The 10 chances that a precursor reacts at a collision were 4.2 decades off, too high in 8, which misses, and is no better than guessing one value for all (rev-vdW-DF2 was 4.0 decades off, too high in 8, and misses). About half of those references are our estimates from the dose that saturates a face, whereas the calculation is for its best site. The 12 chances that H₂ or CH₄ reacts at a collision with a metal were 1.6 decades off, too high in 12, which passes (rev-vdW-DF2 was 1.0 decades off, too high in 10, and passes). The 43 full layers' densities were 27% off, which misses. On metals the outcome was right for 42 of 43 molecules that react on heating, and 18 of 27 that leave whole, which misses. Another 5 of its slowest cases hadn't ended. No rate was checked for a precursor of Mo, Ru or Hf, on a native oxide, or for any precursor on a layer.", "definitions": "Energies are electronic ones, in eV, with no zero-point term. A binding energy, a top and a reaction energy count from the surface and the molecule apart, and are negative where they lie lower. A reaction's top is its highest saddle, or what stands in for one, and its products may lie higher still. Its barrier is that top above the whole molecule's bound state, as it's given. No barrier was searched between that state and the gas or a path's start, so the desorption barrier is taken as the binding's size. A reaction's values are those of the site where its path was followed, and its product may lie lower at another. A table of the fastest reaction's rates takes each method's own fastest at each temperature. But on a layer each reaction's way in from the gas was followed too, and gives the top where it's the harder step. A layer's loss counts from the intact layer, with any co-reactant apart. It's that of one of the better-held molecules, so a weaker one may go sooner, and the last ones later. A method that has no value for it is given r²SCAN+rVV10's in the fates. Those and the uptakes are a freshly dosed layer's, before any co-reactant. A star marks what is bound to the surface, and ·H a molecule or ligand that has taken up a hydrogen.", "rates": {"about": "Rates are by transition-state theory, from each named method's energies on r²SCAN+rVV10's structures, with a value for each temperature. The spread is the range of the methods' logarithms. rev-vdW-DF2 and optB88-vdW are close kin, so their agreement shows little. Gases are ideal, with their translation, rigid rotation, symmetry number and spin. Calculated vibrations are r²SCAN+rVV10's harmonic ones, of the whole molecule and of the surface's light atoms that it engages. A small imaginary one counts as real, and any under 50 cm⁻¹ is raised to that. Estimated vibrations come from a rule of ours, which turns a gas's rigid motions into soft vibrations and is fitted to calculated ones, so their prefactors are only typical ones. On 919 calculated states, most of them outside that fit, it misses the free energy's thermal part by 12% on average (about 13-fold in a rate at 280 °C), and by far more with bulky ligands, so it's shifted to match a like calculated state where there is one. For a bulky precursor that is bonded or reacting on an insulator's layer, that shift instead comes from fits of ours to how tightly its structure is held, made on about 4,000 calculated states. With each face left out in turn, they miss those states' thermal part by 5% on average (about threefold in a rate at 250 °C). They're less sure in the most crowded states, and at a top that is no saddle. On a conductor's layer the same fits are used, and are less sure, since they were made on insulators. They're corrected there by half of their mean miss on the clean face, for that precursor or else for others. Every site is taken to cover 0.2 nm², to match the calculated one, to ignore its neighbours and to trap each molecule that strikes it while it's empty. Desorption follows from that by detailed balance. “At once” marks a constant over kT/h, about 10¹³ s⁻¹, where this theory fails and no spread is given. A reaction's rate is how fast an unreacted site is converted for good, if that were its only reaction. A product can fall back until its by-product leaves, or until a further step uses it up, which is assumed to take a second. Only the time that a site spends unreacted is counted, so a rate can exceed that step's. A layer's group that leaves as a molecule counts as lost only once it's in the gas. An H atom that splits off an arriving molecule on a metal is assumed not to return. The rate includes the wait for a molecule, so it can't exceed the collisions, and methods that all reach that limit may still differ on the barrier. Tunnelling, other conformers and a weakly bound molecule's free gliding are left out, so the spread isn't the whole error. These are single steps on an ideal face, and not rates of growth.", "celsius": [150, 250, 350], "pressures_Pa": {"precursor": 10, "inhibitor": 100, "co-reactant": 100}}, "surfaces": {"Ru(0001)": {"is": "bare Ru(0001)", "work_function_eV": {"r²SCAN+rVV10": 5.15}}, "ZrO₂": {"is": "hydroxylated monoclinic ZrO₂(-111), with 4.5 bridging OH per nm²", "note": "Every OH bridges two Zr, whereas half of those on the like face of HfO₂ are terminal, so the two differ in their sites as well as their cation.", "slab's_band_edges_from_the_vacuum_eV": {"r²SCAN+rVV10": {"highest_filled": -6.52, "lowest_empty": -2.09}, "HSE06-D3(BJ)": {"highest_filled": -7.22, "lowest_empty": -1.67}}}}, "precursor_on_the_clean_surfaces": {"Ru(0001)": {"cell": "1.01 nm², 64 atoms before the gas, 3×3 k-points and 540 eV", "doubts": ["Some of these results are doubtful; see the notes after them."], "whole_molecule": {"held_by": "10 bonds between its C and the face's Ru, 3 bonds between its Ru and the face's Ru and 1 bond between its O and the face's Ru", "shortest_distances_Å": {"its C to the face's Ru": 2.0, "its Ru to the face's Ru": 2.66, "its O to the face's Ru": 2.19}, "its_most_stretched_bond": "Ru–C, by 61%", "bader_charge_of_the_bound_molecule_e": -1.39, "binding_energy_eV": {"r²SCAN+rVV10": -4.17, "rev-vdW-DF2": -3.54, "optB88-vdW": -3.2, "spread": "0.97 eV (23%)"}, "vibrations": "calculated", "desorption": {"log10_prefactor_per_second_at_250_C": 18.9, "log10_rate_constant_per_second": {"r²SCAN+rVV10": [-32.3, -22.5, -15.8], "rev-vdW-DF2": [-24.7, -16.3, -10.7], "optB88-vdW": [-20.7, -13.1, -8.0], "spread": [11.6, 9.4, 7.8]}}}, "fastest_reaction_by_r²SCAN+rVV10_at_250_C": {"equation": "Ru(tmm)(CO)₃ → C₇H₅O₃Ru* + H*, by C–H scission", "doubts": ["Its top is the highest structure on the lowest way through all that DFT's search calculated, and may be no true saddle.", "Some of these results are doubtful; see the notes after them."], "sort": "scission of one of its C–H bonds", "lengths_at_its_top_Å": {"C–H, parting": 1.57}, "bader_charge_of_the_gas's_atoms_at_its_end_e": -1.74, "barrier_eV": {"r²SCAN+rVV10": 0.26, "rev-vdW-DF2": 0.26, "optB88-vdW": 0.31, "spread": "0.05 eV (19%)"}, "top_eV": {"r²SCAN+rVV10": -3.91, "rev-vdW-DF2": -3.27, "optB88-vdW": -2.89, "spread": "1.02 eV (26%)"}, "reaction_energy_eV": {"r²SCAN+rVV10": -4.55, "rev-vdW-DF2": -3.88, "optB88-vdW": -3.49, "spread": "1.06 eV (23%)"}, "vibrations": "calculated", "log10_prefactor_per_second_at_250_C": 13.1, "notes_on_the_results": {"doubts": ["An approximate top stands in for its transition state, so its rate is rough."]}}, "log10_rate_of_the_fastest_reaction_per_site_per_second": {"r²SCAN+rVV10": [4.2, 4.2, 4.1], "rev-vdW-DF2": [4.2, 4.2, 4.1], "optB88-vdW": [4.2, 4.2, 4.1], "spread": [0.0, 0.0, 0.0]}, "other_reactions": [{"equation": "Ru(tmm)(CO)₃ → Ru(tmm)(CO)₂* + CO*", "doubts": ["Some of these results are doubtful; see the notes after them."], "r²SCAN+rVV10": {"reaction_energy_eV": -4.26}, "notes_on_the_results": {"doubts": ["At 250 °C its product mostly falls back.", "Its top has no imaginary vibration among the atoms that were moved, so it's very flat, or needs more of the face to move.", "Its reaction energy is that of a lower form of the product, to which no way was calculated."]}}], "notes_on_the_results": {"doubts": ["The bound molecule has a bond far longer than in the gas (Ru–C, by 61%), so it's only loosely called whole. Its binding, and the barriers that count from it, are those of a molecule that has already opened or partly come apart."]}}, "ZrO₂": {"cell": "1.33 nm², 126 atoms before the gas, 1×1 k-points and 540 eV", "whole_molecule": {"held_by": "1 bond between its O and the face's Zr", "shortest_distances_Å": {"its O to the face's Zr": 2.66}, "bader_charge_of_the_bound_molecule_e": -0.01, "binding_energy_eV": {"r²SCAN+rVV10": -0.78, "rev-vdW-DF2": -0.59, "optB88-vdW": -0.81, "HSE06-D3(BJ)": -0.89, "ωB97M-V": -0.82, "spread": "0.30 eV (38%)"}, "vibrations": "calculated", "desorption": {"log10_prefactor_per_second_at_250_C": 17.4, "log10_rate_constant_per_second": {"r²SCAN+rVV10": [9.4, 11.0, 12.0], "rev-vdW-DF2": [11.8, 12.9, "at once"], "optB88-vdW": [9.1, 10.7, 11.8], "HSE06-D3(BJ)": [8.2, 10.0, 11.2], "ωB97M-V": [8.9, 10.6, 11.7], "spread": [2.9, null]}}}, "fastest_reaction_by_r²SCAN+rVV10_at_250_C": {"equation": "O–H* + Ru(tmm)(CO)₃ → O–Ru(CO)₃(tmm·H)*", "doubts": ["Some of these results are doubtful; see the notes after them."], "sort": "addition of the face's O–H to its tmm ligand and its Ru", "lengths_at_its_top_Å": {"O–H, parting": 0.97, "H–C, forming": 2.13, "Ru–O, forming": 2.7}, "bader_charge_of_the_gas's_atoms_at_its_end_e": 0.59, "barrier_eV": {"r²SCAN+rVV10": 1.01, "rev-vdW-DF2": 0.97, "optB88-vdW": 0.93, "HSE06-D3(BJ)": 1.07, "ωB97M-V": 1.27, "spread": "0.34 eV (34%)"}, "top_eV": {"r²SCAN+rVV10": 0.22, "rev-vdW-DF2": 0.39, "optB88-vdW": 0.13, "HSE06-D3(BJ)": 0.19, "ωB97M-V": 0.44, "spread": "0.31 eV (141%)"}, "reaction_energy_eV": {"r²SCAN+rVV10": -0.71, "rev-vdW-DF2": -0.53, "optB88-vdW": -0.81, "HSE06-D3(BJ)": -0.79, "ωB97M-V": -0.65, "spread": "0.28 eV (39%)"}, "vibrations": "calculated", "log10_prefactor_per_second_at_250_C": 13.1, "notes_on_the_results": {"doubts": ["By r²SCAN+rVV10 at 250 °C its product mostly falls back, so its rate rests on the assumed further step, and would be higher if that is quicker.", "A path with a saddle 0.37 eV lower was passed over, for its poorer product or its other stages.", "Its reaction energy is that of a lower form of the product, to which no way was calculated."]}}, "log10_rate_of_the_fastest_reaction_per_site_per_second": {"r²SCAN+rVV10": [-6.0, -7.5, -7.0], "rev-vdW-DF2": [-8.2, -9.2, -8.8], "optB88-vdW": [-4.9, -6.5, -6.4], "HSE06-D3(BJ)": [-4.6, -6.3, -7.0], "ωB97M-V": [-6.9, -8.0, -6.8], "spread": [2.9, 2.4]}, "other_reactions": [{"equation": "Ru(tmm)(CO)₃ → RuC₇H₆O₃*, with new covalent bonds", "doubts": ["Some of these results are doubtful; see the notes after them."], "r²SCAN+rVV10": {"reaction_energy_eV": -0.58}, "notes_on_the_results": {"doubts": ["At 250 °C its product mostly falls back.", "Its reaction energy is that of a lower form of the product, to which no way was calculated."]}}, {"equation": "Ru(tmm)(CO)₃ → Ru(tmm)(CO)₂* + CO", "r²SCAN+rVV10": {"top_eV": 0.7, "reaction_energy_with_the_by_product_in_the_gas_eV": 0.45}}]}}, "inhibitor_on_the_clean_surfaces": {"Ru(0001)": {"cell": "1.01 nm², 64 atoms before the gas, 3×3 k-points and 510 eV", "whole_molecule": {"held_by": "3 bonds between its C and the face's Ru and 1 bond between its N and the face's Ru", "shortest_distances_Å": {"its C to the face's Ru": 2.15, "its N to the face's Ru": 2.21}, "its_most_stretched_bond": "C–C, by 4%", "bader_charge_of_the_bound_molecule_e": -0.29, "binding_energy_eV": {"r²SCAN+rVV10": -3.48, "rev-vdW-DF2": -3.03, "optB88-vdW": -2.75, "spread": "0.73 eV (21%)"}, "vibrations": "calculated", "desorption": {"log10_prefactor_per_second_at_250_C": 19.0, "log10_rate_constant_per_second": {"r²SCAN+rVV10": [-22.2, -14.3, -8.9], "rev-vdW-DF2": [-16.8, -10.0, -5.3], "optB88-vdW": [-13.5, -7.2, -3.0], "spread": [8.7, 7.1, 5.9]}}}, "fastest_reaction_by_r²SCAN+rVV10_at_250_C": {"equation": "aniline → NHPh* + H*, by N–H scission", "doubts": ["Some of these results are doubtful; see the notes after them."], "sort": "scission of its N–H bond", "lengths_at_its_top_Å": {"N–H, parting": 1.45}, "bader_charge_of_the_gas's_atoms_at_its_end_e": -1.01, "barrier_eV": {"r²SCAN+rVV10": 0.95, "rev-vdW-DF2": 0.91, "optB88-vdW": 0.94, "spread": "0.04 eV (4%)"}, "vibrations": "calculated and estimated", "log10_prefactor_per_second_at_250_C": 13.3, "notes_on_the_results": {"doubts": ["By r²SCAN+rVV10 at 250 °C its H could return within a second, so its rate holds only if that H is carried off.", "Its reaction energy is that of a lower form of the product, to which no way was calculated."]}}, "log10_rate_of_the_fastest_reaction_per_site_per_second": {"r²SCAN+rVV10": [4.1, 5.3, 5.3], "rev-vdW-DF2": [4.6, 5.3, 5.3], "optB88-vdW": [4.2, 5.3, 5.3], "spread": [0.5, 0.0, 0.0]}, "other_reactions": [{"equation": "aniline → C₆H₆N* + H*, by C–H scission"}]}, "ZrO₂": {"cell": "1.33 nm², 126 atoms before the gas, 1×1 k-points and 540 eV", "doubts": ["Some of these results are doubtful; see the notes after them."], "whole_molecule": {"held_by": "1 bond between its N and the face's Zr and 1 hydrogen bond between its H and the face's O", "shortest_distances_Å": {"its N to the face's Zr": 2.45, "its H to the face's O": 1.93}, "bader_charge_of_the_bound_molecule_e": 0.06, "binding_energy_eV": {"r²SCAN+rVV10": -1.61, "rev-vdW-DF2": -1.47, "optB88-vdW": -1.65, "HSE06-D3(BJ)": -1.82, "ωB97M-V": -1.69, "spread": "0.35 eV (22%)"}, "vibrations": "calculated", "desorption": {"log10_prefactor_per_second_at_250_C": 17.7, "log10_rate_constant_per_second": {"r²SCAN+rVV10": [-0.1, 3.3, 5.6], "rev-vdW-DF2": [1.6, 4.7, 6.8], "optB88-vdW": [-0.5, 3.0, 5.3], "HSE06-D3(BJ)": [-2.6, 1.3, 3.9], "ωB97M-V": [-1.1, 2.6, 5.0], "spread": [4.2, 3.4, 2.9]}}}, "fastest_reaction_by_r²SCAN+rVV10_at_250_C": {"equation": "OH* + aniline → NHPh* + H₂O", "sort": "condensation of its N–H with the face's O–H group", "lengths_at_its_top_Å": {"N–H, parting": 1.36, "H–O, forming": 1.17, "Zr–N, forming": 2.34}, "barrier_eV": {"r²SCAN+rVV10": 0.44, "rev-vdW-DF2": 0.5, "optB88-vdW": 0.52, "HSE06-D3(BJ)": 0.44, "ωB97M-V": 0.52, "spread": "0.08 eV (18%)"}, "reaction_energy_with_the_by_product_in_the_gas_eV": {"r²SCAN+rVV10": 0.06, "rev-vdW-DF2": 0.13, "optB88-vdW": 0.01, "HSE06-D3(BJ)": -0.18, "ωB97M-V": -0.02, "spread": "0.31 eV"}, "desorption_barrier_of_the_by_product_eV": {"r²SCAN+rVV10": 1.26, "rev-vdW-DF2": 1.11, "optB88-vdW": 1.16, "HSE06-D3(BJ)": 1.22, "ωB97M-V": 1.22, "spread": "0.15 eV (12%)"}, "vibrations": "calculated", "log10_prefactor_per_second_at_250_C": 12.4}, "log10_rate_of_the_fastest_reaction_per_site_per_second": {"r²SCAN+rVV10": [-1.8, 1.7], "rev-vdW-DF2": [-0.9, 2.3, 3.2], "optB88-vdW": [-1.6, 1.8, 3.9], "HSE06-D3(BJ)": [-1.4, 2.0, 4.3], "ωB97M-V": [-1.8, 1.7, 3.9]}, "other_reactions": [{"equation": "aniline → NHPh* + H*, by N–H scission", "notes_on_the_results": {"doubts": ["At 250 °C its product mostly falls back."]}}], "notes_on_the_results": {"doubts": ["The face has rearranged under the bound molecule, in that 1 of its Zr–O bonds parted. The binding includes that, and no barrier to it was searched for."]}}}, "inhibitor_layers": {"Ru(0001)": {"form": "a layer of C₆H₆N from aniline, held by N–Ru and C–Ru bonds (aniline → C₆H₆N* + ½ H₂)", "molecules_in_the_cell": 3, "molecules_per_nm2": 1.9, "height_Å": 2.6, "bonds_to_the_face": {"N–Ru": {"for_each_molecule": 1.0, "mean_Å": 2.14}, "C–Ru": {"for_each_molecule": 4.7, "mean_Å": 2.28}}, "share_of_the_face_hidden_from_above": 0.74, "widest_opening_with_one_missing_Å": 6.8, "energy_of_adding_the_first_eV": {"r²SCAN+rVV10": -2.85, "rev-vdW-DF2": -2.47, "optB88-vdW": -2.26, "spread": "0.59 eV (21%)"}, "loss_by_H₂": {"equation": "C₆H₆N* + H₂ → aniline + H*", "doubts": ["Some of these results are doubtful; see the notes after them."], "top_eV": {"rev-vdW-DF2": -0.07, "optB88-vdW": 0.04}, "note": "In r²SCAN+rVV10 its top is crossed far faster than this, and the rate is set by the escape of what leaves.", "reaction_energy_with_the_by_product_adsorbed_eV": {"rev-vdW-DF2": -0.86, "optB88-vdW": -0.77}, "reaction_energy_with_the_by_product_in_the_gas_eV": {"r²SCAN+rVV10": 1.84, "rev-vdW-DF2": 1.58, "optB88-vdW": 1.45, "spread": "0.39 eV (21%)"}, "vibrations": "calculated", "log10_rate_per_molecule_per_second": {"r²SCAN+rVV10": [-14.5, -9.3, -6.3], "rev-vdW-DF2": [-10.7, -6.8, -4.2], "optB88-vdW": [-9.2, -5.6, -3.2], "spread": [5.3, 3.7, 3.1]}, "notes_on_the_results": {"doubts": ["The layer is crowded, in that its weakest molecule gains 0.5 eV less than a lone one in r²SCAN+rVV10. Any one molecule's loss can relieve that, so a fast loss may only thin the layer."]}}}, "ZrO₂": {"form": "a layer of C₆H₆N from aniline, held by N–Zr bonds, in place of some of the face's OH (aniline + OH* → C₆H₆N* + H₂O)", "molecules_in_the_cell": 3, "molecules_per_nm2": 2.3, "height_Å": 3.4, "bonds_to_the_face": {"N–Zr": {"for_each_molecule": 1.0, "mean_Å": 2.18}, "C–Zr": {"for_each_molecule": 0.3, "mean_Å": 2.8}}, "share_of_the_face_hidden_from_above": 0.75, "widest_opening_from_above_Å": 3.0, "widest_opening_with_one_missing_Å": 6.3, "face's_protons_left_in_the_cell": {"O–H": 3}, "energy_of_adding_the_first_eV": {"r²SCAN+rVV10": 0.06, "rev-vdW-DF2": 0.13, "optB88-vdW": 0.01, "HSE06-D3(BJ)": -0.19, "ωB97M-V": -0.02, "spread": "0.32 eV"}, "loss_by_heat": {"equation": "C₆H₆N* + H* → aniline", "top_eV": {"r²SCAN+rVV10": 0.33, "rev-vdW-DF2": 0.27, "optB88-vdW": 0.29, "HSE06-D3(BJ)": 0.33, "ωB97M-V": 0.44, "spread": "0.17 eV (52%)"}, "note": "In r²SCAN+rVV10 its top is crossed far faster than this, and the rate is set by the escape of what leaves.", "reaction_energy_with_the_by_product_adsorbed_eV": {"r²SCAN+rVV10": -0.1, "rev-vdW-DF2": -0.18, "optB88-vdW": -0.2, "HSE06-D3(BJ)": -0.12, "ωB97M-V": -0.1, "spread": "0.10 eV (100%)"}, "reaction_energy_with_the_by_product_in_the_gas_eV": {"r²SCAN+rVV10": 1.62, "rev-vdW-DF2": 1.35, "optB88-vdW": 1.58, "HSE06-D3(BJ)": 1.8, "ωB97M-V": 1.77, "spread": "0.45 eV (28%)"}, "vibrations": "calculated", "log10_rate_per_molecule_per_second": {"r²SCAN+rVV10": [-1.3, 2.4, 4.8], "rev-vdW-DF2": [1.2, 4.4, 6.6], "optB88-vdW": [-1.7, 2.1, 4.6], "HSE06-D3(BJ)": [-3.5, 0.6, 3.3], "ωB97M-V": [-3.0, 1.0]}}, "loss_by_H₂": {"equation": "C₆H₆N* + H₂ → aniline + H* (one of its paths)", "top_eV": {"r²SCAN+rVV10": 0.99, "rev-vdW-DF2": 1.03, "optB88-vdW": 1.07, "HSE06-D3(BJ)": 0.95, "ωB97M-V": 1.08, "spread": "0.13 eV (13%)"}, "reaction_energy_with_the_by_product_in_the_gas_eV": {"r²SCAN+rVV10": 1.67, "rev-vdW-DF2": 1.54, "optB88-vdW": 1.78, "HSE06-D3(BJ)": 1.73, "ωB97M-V": 1.69, "spread": "0.24 eV (14%)"}, "vibrations": "calculated", "log10_rate_per_molecule_per_second": {"r²SCAN+rVV10": [-11.7, -7.9, -5.4], "rev-vdW-DF2": [-10.2, -7.2, -5.4], "optB88-vdW": [-13.0, -8.9, -6.2], "HSE06-D3(BJ)": [-12.4, -8.4, -5.7], "ωB97M-V": [-12.0, -8.1, -5.9], "spread": [2.8, 1.7, 0.8]}}}}, "precursor_on_a_full_layer": {"Ru(0001)": {"cell": "1.57 nm², with 139 atoms in the slab and its layer, 2×2 k-points and a cutoff of 540 eV", "not_searched": ["No further reaction was searched, since in the learned potential the precursor reacts freely with the face itself."], "whole_molecule": {"held_by": "bonding of its C to the face's Ru, bonding of its Ru to the face's Ru, bonding of its O to the face's Ru and hydrogen bonding of its O to an inhibitor's H", "shortest_distances_Å": {"its C to the face's Ru": 1.94}, "height_of_its_Ru_above_the_undisturbed_layer's_highest_heavy_atom_Å": 0.1, "bader_charge_of_the_bound_molecule_e": -1.5, "binding_energy_eV": {"r²SCAN+rVV10": -3.82, "rev-vdW-DF2": -3.33, "optB88-vdW": -3.19, "spread": "0.63 eV (16%)"}, "vibrations": "estimated", "desorption": {"log10_prefactor_per_second_at_250_C": 20.4, "log10_rate_constant_per_second": {"r²SCAN+rVV10": [-24.7, -16.1, -10.2], "rev-vdW-DF2": [-18.9, -11.3, -6.3], "optB88-vdW": [-17.1, -9.9, -5.1], "spread": [7.6, 6.2, 5.1]}}}, "fastest_reaction_by_r²SCAN+rVV10_at_250_C": {"equation": "Ru(tmm)(CO)₃ → Ru(tmm)(CO)₂* + CO*", "doubts": ["Some of these results are doubtful; see the notes after them."], "sort": "scission of its Ru–CO bond", "lengths_at_its_top_Å": {"Ru–C, parting": 2.75}, "barrier_eV": {"r²SCAN+rVV10": 0.11, "rev-vdW-DF2": 0.12, "optB88-vdW": 0.13, "spread": "0.02 eV (18%)"}, "reaction_energy_eV": {"r²SCAN+rVV10": -4.05, "rev-vdW-DF2": -3.57, "optB88-vdW": -3.37, "spread": "0.68 eV (17%)"}, "vibrations": "estimated", "log10_prefactor_per_second_at_250_C": 12.9, "notes_on_the_results": {"doubts": ["By r²SCAN+rVV10 at 250 °C its product mostly falls back, so its rate rests on the assumed further step, and would be higher if that is quicker."]}}, "log10_rate_of_the_fastest_reaction_per_site_per_second": {"r²SCAN+rVV10": [2.9, 2.4, 2.0], "rev-vdW-DF2": [2.9, 2.4, 2.1], "optB88-vdW": [2.3, 1.9, 1.6], "spread": [0.6, 0.5, 0.5]}}, "ZrO₂": {"note": "These take the layer as given, though r²SCAN+rVV10 doesn't show it to stay at 250 or 350 °C.", "cell": "1.33 nm², with 159 atoms in the slab and its layer, 1×1 k-points and a cutoff of 540 eV", "not_searched": ["The clean face's reaction Ru(tmm)(CO)₃ → RuC₇H₆O₃*, with new covalent bonds wasn't searched here."], "whole_molecule": {"held_by": "bonding of its O to the face's Zr and hydrogen bonding of its O to an inhibitor's H", "shortest_distances_Å": {"its O to an inhibitor's H": 2.17, "its O to the face's Zr": 2.57}, "height_of_its_Ru_above_the_undisturbed_layer's_highest_heavy_atom_Å": 1.1, "bader_charge_of_the_bound_molecule_e": -0.02, "binding_energy_eV": {"r²SCAN+rVV10": -0.88, "rev-vdW-DF2": -0.71, "optB88-vdW": -0.99, "HSE06-D3(BJ)": -0.9, "ωB97M-V": -0.92, "spread": "0.28 eV (32%)"}, "vibrations": "estimated", "desorption": {"log10_prefactor_per_second_at_250_C": 17.1, "log10_rate_constant_per_second": {"r²SCAN+rVV10": [7.9, 9.7, 10.9], "rev-vdW-DF2": [9.9, 11.3, 12.2], "optB88-vdW": [6.5, 8.6, 9.9], "HSE06-D3(BJ)": [7.6, 9.5, 10.7], "ωB97M-V": [7.3, 9.2, 10.5], "spread": [3.4, 2.7, 2.3]}}}, "fastest_reaction_by_r²SCAN+rVV10_at_250_C": {"equation": "[C₆H₆N]* + Ru(tmm)(CO)₃ → [C₆H₆N]Ru(tmm)(CO)₂* + CO, where the inhibitor's group is in square brackets", "doubts": ["Some of these results are doubtful; see the notes after them."], "sort": "an attack at a lone pair of the inhibitor's N", "lengths_at_its_top_Å": {"Ru–C, parting": 2.82, "Ru–N, forming": 3.09}, "barrier_eV": {"r²SCAN+rVV10": 2.04, "rev-vdW-DF2": 2.02, "optB88-vdW": 1.93, "HSE06-D3(BJ)": 1.96, "ωB97M-V": 1.86, "spread": "0.18 eV (9%)"}, "reaction_energy_with_the_by_product_in_the_gas_eV": {"r²SCAN+rVV10": 0.9, "rev-vdW-DF2": 1.02, "optB88-vdW": 0.73, "HSE06-D3(BJ)": 0.72, "ωB97M-V": 0.54, "spread": "0.48 eV (53%)"}, "desorption_barrier_of_the_by_product_eV": {"r²SCAN+rVV10": 0.19, "rev-vdW-DF2": 0.17, "optB88-vdW": 0.24, "HSE06-D3(BJ)": 0.21, "ωB97M-V": 0.21, "spread": "0.07 eV (37%)"}, "vibrations": "estimated", "log10_prefactor_per_second_at_250_C": 12.1, "notes_on_the_results": {"doubts": ["Its saddle wasn't followed down to the reactants and the products."]}}, "log10_rate_of_the_fastest_reaction_per_site_per_second": {"r²SCAN+rVV10": [-15.6, -12.9, -11.0], "rev-vdW-DF2": [-17.4, -14.3, -12.2], "optB88-vdW": [-13.0, -10.7, -9.2], "HSE06-D3(BJ)": [-14.5, -11.9, -10.2], "ωB97M-V": [-12.9, -10.7, -9.1], "spread": [4.5, 3.1]}, "other_reactions": [{"equation": "Ru(tmm)(CO)₃ → Ru(tmm)(CO)₂* + CO", "doubts": ["Some of these results are doubtful; see the notes after them."], "r²SCAN+rVV10": {"reaction_energy_with_the_by_product_in_the_gas_eV": 0.53}, "notes_on_the_results": {"doubts": ["The search moved inhibitors by up to 2.7 Å across the face, and the energies include that. No barrier to those moves was calculated, so the layer may block more than this shows.", "Other bonds changed too, or an inhibitor was pushed up, and the energies include that."]}}]}}, "precursor_on_a_layer_with_one_molecule_missing": {"Ru(0001)": {"cell": "1.57 nm², with 126 atoms in the slab and its layer, 2×2 k-points and a cutoff of 540 eV", "not_searched": ["No further reaction was searched, since in the learned potential the precursor reacts freely with the face itself."], "whole_molecule": {"held_by": "bonding of its C to the face's Ru, bonding of its Ru to the face's Ru and bonding of its O to the face's Ru", "shortest_distances_Å": {"its C to the face's Ru": 1.94}, "height_of_its_Ru_above_the_undisturbed_layer's_highest_heavy_atom_Å": 0.1, "bader_charge_of_the_bound_molecule_e": -1.24, "binding_energy_eV": {"r²SCAN+rVV10": -4.12, "rev-vdW-DF2": -3.48, "optB88-vdW": -3.31, "spread": "0.81 eV (20%)"}, "vibrations": "estimated", "desorption": {"log10_prefactor_per_second_at_250_C": 18.9, "log10_rate_constant_per_second": {"r²SCAN+rVV10": [-30.0, -20.6, -14.3], "rev-vdW-DF2": [-22.3, -14.4, -9.1], "optB88-vdW": [-20.3, -12.8, -7.7], "spread": [9.7, 7.8, 6.6]}}}, "fastest_reaction_by_r²SCAN+rVV10_at_250_C": {"equation": "Ru(tmm)(CO)₃ → Ru(tmm)(CO)₂* + CO*", "doubts": ["Some of these results are doubtful; see the notes after them."], "sort": "scission of its Ru–CO bond", "lengths_at_its_top_Å": {"Ru–C, parting": 2.36}, "barrier_eV": {"r²SCAN+rVV10": 0.18, "rev-vdW-DF2": 0.15, "optB88-vdW": 0.12, "spread": "0.06 eV (33%)"}, "reaction_energy_eV": {"r²SCAN+rVV10": -4.14, "rev-vdW-DF2": -3.57, "optB88-vdW": -3.38, "spread": "0.76 eV (18%)"}, "vibrations": "estimated", "log10_prefactor_per_second_at_250_C": 12.9, "notes_on_the_results": {"doubts": ["By r²SCAN+rVV10 at 250 °C its product mostly falls back, so its rate rests on the assumed further step, and would be higher if that is quicker, as when its parts move apart on the metal or one of them desorbs."]}}, "log10_rate_of_the_fastest_reaction_per_site_per_second": {"r²SCAN+rVV10": [0.5, 0.4, 0.4], "rev-vdW-DF2": [1.3, 1.1, 1.0], "optB88-vdW": [1.1, 0.9, 0.8], "spread": [0.8, 0.7, 0.6]}}, "ZrO₂": {"note": "These take the layer as given, though r²SCAN+rVV10 doesn't show it to stay at 250 or 350 °C.", "cell": "1.33 nm², with 148 atoms in the slab and its layer, 1×1 k-points and a cutoff of 540 eV", "not_searched": ["The clean face's reaction Ru(tmm)(CO)₃ → RuC₇H₆O₃*, with new covalent bonds wasn't searched here."], "whole_molecule": {"held_by": "bonding of its O to the face's Zr and hydrogen bonding of its O to the face's H", "shortest_distances_Å": {"its O to the face's H": 2.18, "its O to the face's Zr": 2.52}, "height_of_its_Ru_above_the_undisturbed_layer's_highest_heavy_atom_Å": 0.2, "bader_charge_of_the_bound_molecule_e": -0.02, "binding_energy_eV": {"r²SCAN+rVV10": -0.98, "rev-vdW-DF2": -0.8, "optB88-vdW": -1.1, "HSE06-D3(BJ)": -1.1, "ωB97M-V": -1.07, "spread": "0.30 eV (31%)"}, "vibrations": "estimated", "desorption": {"log10_prefactor_per_second_at_250_C": 17.1, "log10_rate_constant_per_second": {"r²SCAN+rVV10": [6.6, 8.6, 10.0], "rev-vdW-DF2": [8.8, 10.4, 11.5], "optB88-vdW": [5.1, 7.4, 9.0], "HSE06-D3(BJ)": [5.2, 7.5, 9.0], "ωB97M-V": [5.6, 7.8, 9.3], "spread": [3.7, 3.0, 2.5]}}}, "fastest_reaction_by_r²SCAN+rVV10_at_250_C": {"equation": "Ru(tmm)(CO)₃ → Ru(tmm)(CO)₂* + CO", "doubts": ["Some of these results are doubtful; see the notes after them."], "sort": "loss of its CO to the gas", "lengths_at_its_top_Å": {"Ru–C, parting": 2.76, "Ru–O, forming": 2.8}, "barrier_eV": {"r²SCAN+rVV10": 1.86, "rev-vdW-DF2": 1.86, "optB88-vdW": 1.78, "HSE06-D3(BJ)": 1.85, "ωB97M-V": 1.78, "spread": "0.08 eV (4%)"}, "reaction_energy_with_the_by_product_in_the_gas_eV": {"r²SCAN+rVV10": 0.1, "rev-vdW-DF2": 0.33, "optB88-vdW": 0.01, "HSE06-D3(BJ)": -0.04, "ωB97M-V": -0.14, "spread": "0.47 eV (470%)"}, "desorption_barrier_of_the_by_product_eV": "The products lie under 0.1 eV higher apart than where the path ended, which may be a strained state.", "vibrations": "calculated and estimated", "log10_prefactor_per_second_at_250_C": 13.2, "notes_on_the_results": {"doubts": ["Its saddle wasn't followed down to the reactants and the products.", "Other bonds changed too, or an inhibitor was pushed up, and the energies include that."]}}, "log10_rate_of_the_fastest_reaction_per_site_per_second": {"r²SCAN+rVV10": [-11.1, -8.9, -7.5], "rev-vdW-DF2": [-13.2, -10.7, -9.0], "optB88-vdW": [-8.7, -7.0, -5.8], "HSE06-D3(BJ)": [-9.6, -7.7, -6.4], "ωB97M-V": [-9.1, -7.3, -6.1], "spread": [4.5, 3.7, 3.2]}, "other_reactions": [{"equation": "O–H* + Ru(tmm)(CO)₃ → O–Ru(CO)₃(tmm·H)*", "doubts": ["Some of these results are doubtful; see the notes after them."], "notes_on_the_results": {"doubts": ["At 250 °C its product mostly falls back.", "Other bonds changed too, or an inhibitor was pushed up, and the energies include that."]}}, {"equation": "[C₆H₆N]* + Ru(tmm)(CO)₃ → [C₆H₆N]Ru(tmm)(CO)₂* + CO, where the inhibitor's group is in square brackets", "doubts": ["Some of these results are doubtful; see the notes after them."], "r²SCAN+rVV10": {"reaction_energy_with_the_by_product_in_the_gas_eV": 0.85}, "notes_on_the_results": {"doubts": ["Its saddle wasn't followed down to the reactants and the products."]}}]}}, "comparison": {"about": "These are calculated steps on ideal slabs, and no forecast of whether or where a film grows, even where the methods agree. A rule that we built on such steps called 22 of 50 published cases of selective deposition rightly (44%), where always saying “no selectivity” gets 25. What follows comes from the same states as the rates above. The precursor's uptake is how often an empty site gains it for at least a second. Where the bound molecule stays that long, every collision is assumed to count, less any that a calculated saddle before that state turns back. Otherwise it's the collisions times the chance of its likeliest reaction that leaves its central atom there. It has a range where a product can fall back or carry that atom off, or where the whole molecule, if it ignored its neighbours, would fill most sites but leaves within a second, as the further step that uses that state up takes a second or no time. Where r²SCAN+rVV10 has a by-product leave within that second, its calculated exit is the further step, and gives no range. By our own criterion the inhibitor stays where a lone molecule takes the layer's form within 100 s at 100 Pa, and then can't return to the gas within a second. A form that loses an H to a metal, or an acidic one to a bare metallic nitride's N or a metal's adsorbed O (whose hop to the metal is assumed), stays instead unless it's over 0.2 eV uphill in free energy, with that H adsorbed or gone as H₂ at 0.1 Pa, and always where we lack the H's energy. The layer is then taken to be complete, unless heat removes one of its molecules, or takes one over the top of a scission on a metal (other than a β hydrogen's), within a second, which may only thin it, and the precursor then has no rate. Nor has it where a form that wouldn't last crosses such a top, or loses one of two fragments other than H, sooner than it returns to the gas. Otherwise, where no form stays the surface is taken to be clean, though a few molecules may still break there, and where only another form does, whose layer wasn't calculated, the precursor has no rate. A layer is full by our own cut-off on what a further molecule gains, and a missing molecule's site is as it was before the inhibitor came. Further bonds, cross-links and reactions of a molecule's leftover ligands are left out, and only a few sorts of loss were searched. A form that has given off a by-product is assumed not to return, though on a hydroxylated oxide it might, by taking a neighbouring OH's proton.", "the_inhibitor's_fate": {"Ru(0001)": {"note": "These leave out its decomposition, which has no calculated rate.", "r²SCAN+rVV10": ["stays unless it decomposes", "stays unless it decomposes", "stays unless it decomposes"], "rev-vdW-DF2": ["stays unless it decomposes", "stays unless it decomposes", "stays unless it decomposes"], "optB88-vdW": ["stays unless it decomposes", "stays unless it decomposes", "stays unless it decomposes"]}, "ZrO₂": {"rev-vdW-DF2": ["thins or decomposes", "thins or decomposes", "thins or decomposes"], "optB88-vdW": ["stays but takes a proton back", "thins or decomposes", "thins or decomposes"], "HSE06-D3(BJ)": ["stays but takes a proton back", "thins or decomposes", "thins or decomposes"], "ωB97M-V": ["stays but takes a proton back", "thins or decomposes", "thins or decomposes"]}}, "log10_of_the_precursor's_uptake_on_Ru(0001)_over_that_on_ZrO₂": {"without the inhibitor": {"r²SCAN+rVV10": ["5.7 to 10.3", "5.6 to 11.6", "5.5 to 11.1"], "rev-vdW-DF2": ["7.9 to 12.4", "7.3 to 13.4", "6.9 to 12.9"], "optB88-vdW": ["5.9 to 9.1", "5.7 to 10.7", "5.6 to 10.6"], "spread": [3.3, 2.7, 2.3]}}, "at_250_C": {"the inhibitor": "By r²SCAN+rVV10, on Ru(0001) the inhibitor stays unless it decomposes, and on ZrO₂ it thins or decomposes. On Ru(0001) one more molecule would still lower the free energy, by about 0.2 eV, so a real layer may be denser, and may block better. On Ru(0001) no rate is given for the layer's loss by heat. On ZrO₂ heat removes a better-held molecule of the layer in about 10^-2 s (C₆H₆N* + H* → aniline, +1.6 eV). What that leaves can differ from the calculated gap. The film's own surface is like Ru(0001), so in this model further doses of the inhibitor would fare on the film as they do there.", "without the inhibitor": "By r²SCAN+rVV10, on Ru(0001) the precursor binds by 4.2 eV and stays, and is assumed to be taken up at every collision, which is an upper limit, as any barrier on its way in is left out. On Ru(0001) its bound state already has a bond far longer than in the gas, and so is partly reacted. On ZrO₂ the precursor is taken up by reacting (O–H* + Ru(tmm)(CO)₃ → O–Ru(CO)₃(tmm·H)*), at about 10^-7 s⁻¹, or at about 10^-1 s⁻¹ if the product of another path (Ru(tmm)(CO)₃ → RuC₇H₆O₃*, with new covalent bonds), which can fall back, is used up at once. On ZrO₂ that reaction may have an easier way than the one that is given, so the rate may be too low. Its calculated uptake is at least tenfold faster on Ru(0001) by all 3 methods."}}, "run_times": {"about": "Measured hours of all the calculations that this pair draws on, most of which other records share. A card is a GPU.", "programs": ["dft", "dft", "PET-MAD-S 1.6.0", "simple-dftd3 1.7"], "r²SCAN+rVV10": {"core_hours": 1387.67}, "rev-vdW-DF2": {"core_hours": 158.7}, "optB88-vdW": {"core_hours": 166.83}, "HSE06-D3(BJ)": {"core_hours": 3.96, "card_hours": 0.36}, "ωB97M-V": {"core_hours": 10.01, "card_hours": 0.84}, "searches, and other runs": {"core_hours": 617.5, "card_hours": 0.36}}}